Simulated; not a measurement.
{"formula": "Mg2NF", "space_group": "I4_1/amd", "property": "lattice thermal conductivity", "of": {"temperature_K": 600}, "method": {"name": "the phonons' Boltzmann equation with three-phonon, four-phonon and isotope scattering, and wave-like tunnelling between branches, on forces from r²SCAN", "program": "The DFT code, phono3py 4.13 and FourPhonon 1.3, with our own scripts for the force constants", "known_error": "In our test of r²SCAN near 300 K on 7 crystals with such strongly damped phonons, it was typically a factor of 1.4 from the measured value, and mostly too low."}, "notes": ["The crystal is taken as perfectly ordered, and any mixing of its elements on one kind of site, as in a solid solution, would usually lower the conductivity, and greatly if their masses differ widely.", "The conductivity is a mean over directions, for the perfect lattice as it is at 0 K, whether or not that survives to this temperature.", "The force constants were fitted to the forces in 90 randomly displaced supercells, with Born charges found by perturbation theory with r²SCAN.", "The strongest bonds set the cubic forces' share, which says little of a loosely held atom.", "The carriers' medians are weighted by the heat that each mode carries, and that of the free path needn't be the product of the other two. These medians follow whichever modes still carry the heat, so more scattering can raise them.", "Branches are counted from the lowest at each wavevector.", "The phonons' mesh has 1,210 wavevectors, and a listed mode's share of the heat is that of all its equivalent wavevectors together. The modes nearest Γ also stand for the longer waves that the mesh misses, so their shares, and those of the lowest frequencies, depend on the mesh. The four-phonon rates are sampled at random, so the lifetime and share of a mode that is scattered mostly that way can be far off.", "Tunnelling between branches is in the conductivity, and is left out of the shares of the heat and of the medians.", "The grains' walls are taken to scatter every phonon. The values by axis within one grain have the bulk crystal's tunnelling.", "Wavevectors q are in the reciprocal axes of the conventional cell.", "The remaining notes are on the crystal's structure and ground state.", "The gap in r²SCAN is typically 20 to 30% too narrow, by our tests."], "caution": "Some of these results are doubtful; see the notes after them.", "structure": {"origin_choice": 2, "cell": {"a": 4.173, "c": 10.054}, "sites": [["Mg", "8e", 0, 0.25, 0.0874], ["N", "4a", 0, 0.75, 0.125], ["F", "4b", 0, 0.25, 0.375]], "relaxed_in": "r²SCAN", "starting_structure": "a calculated one from the Materials Project"}, "values": {"conductivity_W_per_m_K": 6.6, "conductivity_by_axis_W_per_m_K": {"a": 7.4, "b": 7.4, "c": 5.1}, "isotopically_pure_conductivity_W_per_m_K": 6.7, "conductivity_in_100_nm_grains_W_per_m_K": 4.6, "conductivity_by_axis_within_one_100_nm_grain_W_per_m_K": {"a": 5.2, "b": 5.2, "c": 3.3}, "frequency_below_which_heat_is_carried_in_100_nm_grains_cm-1": {"50%": 157, "90%": 407}, "percent_of_heat_by_the_lowest_three_branches_in_100_nm_grains": 52, "lattice_thermal_diffusivity_mm2_per_s": 1.9, "isochoric_heat_capacity_MJ_per_m3_K": 3.53, "heat_carriers": {"median_free_path_nm": 21, "median_speed_km_per_s": 5.2, "median_lifetime_ps": 4.2, "percent_of_heat_capacity_that_carries_half_the_heat": 0.42}, "frequency_below_which_heat_is_carried_cm-1": {"50%": 88, "90%": 339}, "percent_of_heat_by_frequency_cm-1": {"0 to 50": 25, "50 to 100": 28, "100 to 150": 10, "150 to 200": 11, "200 to 250": 10, "250 to 300": 4, "300 to 350": 1, "350 to 400": 3, "400 to 450": 3, "over 450": 4}, "percent_of_heat_by_branch": {"1": 16, "2": 37, "3": 14, "4": 8, "5": 5, "6": 5, "7 to 24": 16}, "modes_that_carry_the_most_heat": [{"branch": 2, "at": "q = (1/11, 0, 0)", "equivalent_wavevectors": 4, "frequency_cm-1": 46, "speed_km_per_s": 6.3, "lifetime_ps": 48, "percent_of_heat": 9.7}, {"branch": 2, "at": "q = (1/11, 0, 1/5)", "equivalent_wavevectors": 8, "frequency_cm-1": 59, "speed_km_per_s": 6.0, "lifetime_ps": 28, "percent_of_heat": 8.5}, {"branch": 1, "at": "q = (1/11, 0, 0)", "equivalent_wavevectors": 4, "frequency_cm-1": 38, "speed_km_per_s": 5.2, "lifetime_ps": 37, "percent_of_heat": 5.2}, {"branch": 2, "at": "q = (1/11, 1/11, 0)", "equivalent_wavevectors": 4, "frequency_cm-1": 54, "speed_km_per_s": 5.3, "lifetime_ps": 31, "percent_of_heat": 3.8}, {"branch": 1, "at": "q = (0, 0, 1/5)", "equivalent_wavevectors": 2, "frequency_cm-1": 36, "speed_km_per_s": 5.4, "lifetime_ps": 50, "percent_of_heat": 3.2}, {"branch": 2, "at": "q = (0, 0, 1/5)", "equivalent_wavevectors": 2, "frequency_cm-1": 36, "speed_km_per_s": 5.4, "lifetime_ps": 50, "percent_of_heat": 3.2}, {"branch": 3, "at": "q = (0, 0, 1/5)", "equivalent_wavevectors": 2, "frequency_cm-1": 44, "speed_km_per_s": 6.3, "lifetime_ps": 22, "percent_of_heat": 2.0}, {"branch": 2, "at": "q = (1/11, 1/11, 1/5)", "equivalent_wavevectors": 8, "frequency_cm-1": 58, "speed_km_per_s": 4.6, "lifetime_ps": 12, "percent_of_heat": 1.9}], "heat_capacity_weighted_anharmonic_linewidth_percent_of_frequency": 5.3, "that_linewidth_without_four_phonon_scattering_percent": 3.0, "cubic_forces_at_classical_thermal_displacements_percent_of_harmonic": 20, "four_phonon_percent_of_heat_carrying_phonons_scattering": 24, "tunnelling_percent_of_conductivity": 11}, "ground_state": {"method": "r²SCAN", "program": "dft", "energy_above_hull_meV_per_atom": 4, "magnetic_order": "none"}, "notes_on_the_results": {"notes": ["The conductivity would be 42% higher without four-phonon scattering, and unchanged in the relaxation-time approximation.", "Our own correction for the longest sound waves, which phono3py's mesh samples poorly, gives 15% of the conductivity.", "Tunnelling isn't calculated again for the mean values without four-phonon scattering, with one isotope of each element and in grains, but is held at 0.75 W/(m K).", "By the fitted force constants, the lowest optical mode at Γ is 118 cm⁻¹, moving the atoms mostly along c, with 94% of its kinetic energy on F; and the lowest mode of the waves that double the cell, at q = (1/2, 0, 1/2), is 96 cm⁻¹, moving the atoms mostly along c, with 75% of its kinetic energy on F and 21% on Mg.", "At 600 K its phonons are strongly damped. Heat then also shifts their frequencies, which is left out, and can change the value by a third or more.", "A separate calculation of its harmonic spectrum, by frozen waves, found no imaginary mode at its own wavevectors."]}, "run_times": {"this_property": ["Drawing of randomly displaced supercells: 1 s on 4 vCPUs (AMD EPYC).", "r²SCAN single point, 94 runs: from 6 s (24 atoms, 9 k-points) to 22 s (40 atoms, 12 k-points) on 4 vCPUs (AMD EPYC), summing to 22 min.", "r²SCAN DFPT permittivity and Born charges with their ground state (8 atoms, 200 k-points, further k-points of its own for the field's response): 22 s on 4 vCPUs (AMD EPYC).", "phono3py and FourPhonon, phonon Boltzmann transport with three-phonon scattering and randomly sampled four-phonon processes, after a fit of force constants to given forces (8 atoms, 1,210 three-phonon q-points): 3.7 min on 16 vCPUs (AMD EPYC).", "Together these used 2.5 vCPU-hours."]}}